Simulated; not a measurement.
{"formula": "W2B", "space_group": "I4/mcm", "property": "Raman spectrum", "method": {"name": "harmonic modes at Γ, from force constants by perturbation theory in r²SCAN", "program": "The DFT code, with our own scripts for the modes and their symmetries", "known_error": "In our tests on 8 metals, half of 23 measured Raman lines were met within 2.1%, but three were 13 to 15% off; none of those crystals had an imaginary mode at Γ."}, "notes": ["The lines' areas aren't calculated.", "The k-points can move a metal's low modes far: in our tests a denser mesh raised one by half in one metal, and made a large imaginary one real in another.", "The values leave out spin–orbit coupling."], "caution": "Some of these results are doubtful; see the notes after them.", "values": {"lines_allowed_by_symmetry": 5, "strongest_line_cm-1": null, "strongest_line_percent_of_area": null, "strongest_line_efficiency_1e-9_per_cm_per_sr": null, "total_efficiency_1e-9_per_cm_per_sr": null, "lines": [{"frequency_cm-1": 184, "symmetry": "Eg", "kinetic_energy_and_motion": "W 98%"}, {"frequency_cm-1": 191, "symmetry": "B1g", "kinetic_energy_and_motion": "W 100%"}, {"frequency_cm-1": 197, "symmetry": "A1g", "kinetic_energy_and_motion": "W 100%"}, {"frequency_cm-1": 212, "symmetry": "B2g", "kinetic_energy_and_motion": "W 100%"}, {"frequency_cm-1": 569, "symmetry": "Eg", "kinetic_energy_and_motion": "B 98%; stretches W–B"}], "optical_modes_by_where_symmetry_allows_them": {"Raman": "A1g + B1g + B2g + 2Eg", "infrared": "A2u + 2Eu", "neither Raman nor infrared": "2A2g + B1u"}}, "structure": {"cell": {"a": 5.561, "c": 4.758}, "sites": [["W", "8h", 0.1699, 0.6699, 0], ["B", "4a", 0, 0, 0.25]], "relaxed_in": "r²SCAN", "starting_structure": "a measured one from the Crystallography Open Database"}, "ground_state": {"method": "r²SCAN", "program": "dft", "energy_above_hull_meV_per_atom": 0, "magnetic_order": "none"}, "notes_on_the_results": {"notes": ["In r²SCAN the crystal has no gap, so any laser would be in resonance.", "An imaginary frequency means that in r²SCAN the crystal would distort along that vibration. Moving the atoms along the vibration at 83i cm⁻¹ would lower the space group to I4/m.", "An imaginary mode, A2g at 83i cm⁻¹, isn't Raman-active, and so isn't among the lines.", "Its harmonic spectrum, by frozen waves, has a mode of 73i cm⁻¹ at Γ, so the crystal may distort at 0 K, and all of this is for the undistorted structure."]}, "run_times": {"this_property": ["r²SCAN DFPT Γ-point phonons with their ground state (6 atoms, 11×11×11 k-mesh): 77 s on 16 vCPUs (AMD EPYC)."]}}